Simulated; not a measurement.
{"material": "AlN with Ga on 12.5% of the cation sites and Y on 12.5% of the cation sites, stress-free", "wanted": "its permittivity, stiffness and piezoelectric constants", "series": ["AlN with 6 X on cation sites and 6 Y on cation sites, in a cell of 48 formula units, stress-free: the element X changes", "AlN with n Ga on cation sites and n Y on cation sites, in a cell of 48 formula units, stress-free: the number n changes", "AlN with 6 Ga on cation sites and 6 X on cation sites, in a cell of 48 formula units, stress-free: the element X changes"], "method": "Plane-wave PAW DFT in our DFT code, at 0 K, in a neutral periodic cell of 48 formula units, Al36Ga6Y6N48, with a smooth cutoff centred at 570 eV (510 in HSE06). Structures were searched with the learned potential PET-MAD, and relaxed on the forces of r²SCAN+rVV10. The cations are in one fixed quasi-random arrangement. The cell's a and c are relaxed, and it keeps its hexagonal shape. Values in r²SCAN, PBEsol, LDA and HSE06 are each relaxed again in that functional, on its own lattice. Gaps are between the last filled and the first empty level on four k-points that include Γ, after a search for lower electronic states. Optical permittivities and Born charges are by perturbation theory, on k-points that our DFT code refines. The ions' harmonic response, the stiffness and the Berry phases are by finite differences on the k-point (¼, ¼, ¼), and in HSE06 on those four points.", "definitions": "Permittivities are relative and at fixed strain, stiffnesses are at fixed field, and piezoelectric constants are the proper ones. All are those of one domain, with no part from moving walls, hopping defects or a change of phase. Axis 3 is c, from a cation to the anion that it bonds along c, and the tensors are averaged about it. d33f = e33/C33 and e31f = e31 − e33·C13/C33 are a clamped film's, kt² = e33²/(e33² + ε₀·ε33·C33), and the sound speed is the longitudinal one at open circuit. The effective polar frequency is that at which one vibration with all the Born charges' strength would give the ions' part of the permittivity. The shifts are means along axis 3, for a field or a strain along it, and linearity is tested only there. Coordinations are Hoppe's effective ones.", "known_errors": ["Mean errors of r²SCAN+rVV10 against measurements at room temperature, with marks that were set beforehand: undoped wurtzites' stiffness, 5% on 15 values (mark 10%); undoped wurtzites' piezoelectric constants, 17% on 6 values (mark 20%); undoped wurtzites' static permittivity, 8% on 5 values (mark 15%); AlScN's stiffness, 5% on 14 values (mark 10%) and 8% on 6 changes with doping (mark 50%); AlScN's piezoelectric constants e, 10% on 11 values (mark 20%) and 22% on 2 changes with doping (mark 50%); AlScN's piezoelectric constants d, 13% on 7 values (mark 30%); d33 in wurtzite alloys other than AlScN, 57% on 4 values (mark 30%), which misses; their gain in d33, 37% on 6 changes with doping (mark 50%); AlN alloys' coupling, 36% on 7 values (mark 30%) and 65% on 2 changes with doping (mark 50%), which misses; AlN alloys' sound speed, 6% on 5 values (mark 7%) and 20% on 3 changes with doping (mark 50%); AlN alloys' static permittivity, 19% on 8 values (mark 20%); wurtzites' optical permittivity, 12% on 11 values (mark 10%) and 37% on 5 changes with doping (mark 50%), which misses.", "For AlN and its alloys alone, the sizes were off by these amounts: static permittivity −35 to +15% (9 values); constants e −13 to +24% (14 values); constants d −22 to +28% (9 values); coupling −4 to +94% (7 values); stiffness −16 to +14% (19 values); optical permittivity −6 to −3% (3 values).", "Most alloys' measured values are films' or resonators', and laboratories differ by up to about half, so that error may not all be the method's. Strained films, GaN's piezoelectric constants and hosts other than AlN, GaN and ZnO weren't checked against measurements.", "Against denser k-meshes, in three alloys, the semilocal permittivities, stiffnesses and e33 moved by 0.2% at most, and the shears' e by under 2%.", "In 8 polar cells VASP, along our DFT code's patterns of shifts, differed on average by 12.6% in the ions' part of ε33, 1.2% in e33 and 0.3% in C33.", "In 12 nitride alloys, the standard deviation between two or three quasi-random arrangements was 0 to 8% in e33, 1 to 12% in d33f and 0 to 5% in ε33."], "phases": {"wurtzite": {"static_permittivity_33": {"r²SCAN+rVV10": 10.86, "r²SCAN": 10.9, "PBEsol": 11.56, "LDA": 11.27, "HSE06": 10.8}, "static_permittivity_11": {"r²SCAN+rVV10": 9.09, "r²SCAN": 9.11, "PBEsol": 9.62, "LDA": 9.4, "HSE06": 8.94}, "optical_permittivity_33": {"r²SCAN+rVV10": 4.89, "r²SCAN": 4.87, "PBEsol": 5.34, "LDA": 5.24, "HSE06": 4.72}, "optical_permittivity_11": {"r²SCAN+rVV10": 4.76, "r²SCAN": 4.74, "PBEsol": 5.18, "LDA": 5.09, "HSE06": 4.59}, "e33_C_per_m2": {"r²SCAN+rVV10": 1.66, "r²SCAN": 1.6, "PBEsol": 1.72, "LDA": 1.79, "HSE06": 1.68}, "e31_C_per_m2": {"r²SCAN+rVV10": -0.67, "r²SCAN": -0.64, "PBEsol": -0.69, "LDA": -0.72, "HSE06": -0.66}, "e15_C_per_m2": {"r²SCAN+rVV10": -0.39, "r²SCAN": -0.37, "PBEsol": -0.4, "LDA": -0.43, "HSE06": -0.38}, "d33_pm_per_V": {"r²SCAN+rVV10": 8.1, "r²SCAN": 7.8, "PBEsol": 9.4, "LDA": 9.5, "HSE06": 8.3}, "d31_pm_per_V": {"r²SCAN+rVV10": -3.5, "r²SCAN": -3.3, "PBEsol": -4.1, "LDA": -4.1, "HSE06": -3.5}, "d15_pm_per_V": {"r²SCAN+rVV10": -4.1, "r²SCAN": -3.9, "PBEsol": -4.6, "LDA": -4.7, "HSE06": -3.9}, "d33f_pm_per_V": {"r²SCAN+rVV10": 5.41, "r²SCAN": 5.24, "PBEsol": 6.09, "LDA": 6.05, "HSE06": 5.54}, "e31f_C_per_m2": {"r²SCAN+rVV10": -1.31, "r²SCAN": -1.25, "PBEsol": -1.4, "LDA": -1.47, "HSE06": -1.32}, "thickness_coupling_kt2_percent": {"r²SCAN+rVV10": 8.5, "r²SCAN": 8.0, "PBEsol": 9.3, "LDA": 9.8, "HSE06": 8.9}, "C33_GPa": {"r²SCAN+rVV10": 306, "r²SCAN": 306, "PBEsol": 283, "LDA": 296, "HSE06": 303}, "C11_GPa": {"r²SCAN+rVV10": 327, "r²SCAN": 326, "PBEsol": 307, "LDA": 321, "HSE06": 329}, "C12_GPa": {"r²SCAN+rVV10": 138, "r²SCAN": 134, "PBEsol": 133, "LDA": 141, "HSE06": 137}, "C13_GPa": {"r²SCAN+rVV10": 119, "r²SCAN": 116, "PBEsol": 117, "LDA": 124, "HSE06": 119}, "C44_GPa": {"r²SCAN+rVV10": 95, "r²SCAN": 96, "PBEsol": 88, "LDA": 91, "HSE06": 97}, "sound_speed_along_c_km_per_s": {"r²SCAN+rVV10": 9.17, "r²SCAN": 9.16, "PBEsol": 8.87, "LDA": 9.0, "HSE06": 9.15}, "gap_eV": {"r²SCAN+rVV10": 3.65, "r²SCAN": 3.66, "PBEsol": 3.05, "LDA": 3.25, "HSE06": 4.46}, "lattice_constants_A": {"r²SCAN+rVV10": [3.201, 5.088], "r²SCAN": [3.205, 5.097], "PBEsol": [3.207, 5.092], "LDA": [3.181, 5.051], "HSE06": [3.203, 5.083]}, "what_explains_them_in_r²SCAN+rVV10": {"c_over_a": 1.59, "mean_u": 0.3836, "least_and_most_buckling_of_a_column_A": [0.42, 0.67], "volume_per_cation_site_A3": 22.57, "density_g_per_cm3": 3.978, "by_element": {"Al": {"coordination": 4.0, "bond_A": 1.903, "bader_charge_e": 2.49, "born_charge_11_33_e": [2.58, 2.71], "shift_against_N_pm_per_MV_per_cm": 0.23, "shift_against_N_pm_per_percent_of_strain": 0.83}, "Y": {"coordination": 4.0, "bond_A": 2.187, "bader_charge_e": 1.96, "born_charge_11_33_e": [3.2, 3.32], "shift_against_N_pm_per_MV_per_cm": 0.41, "shift_against_N_pm_per_percent_of_strain": 2.73}, "Ga": {"coordination": 4.0, "bond_A": 1.967, "bader_charge_e": 1.63, "born_charge_11_33_e": [2.6, 2.79], "shift_against_N_pm_per_MV_per_cm": 0.28, "shift_against_N_pm_per_percent_of_strain": 0.93}, "N": {"coordination": 3.7, "bond_A": 1.923, "bader_charge_e": -2.32, "born_charge_11_33_e": [-2.66, -2.79]}}, "largest_shear_stress_that_the_held_shape_leaves_GPa": 0.3, "effective_polar_frequency_11_33_per_cm": [601, 538], "ions'_part_of_the_permittivity_33": {"linear": 5.97, "between fields of ±1 MV/cm": 5.97}, "with_the_ions_clamped": {"e33_C_per_m2": -0.55, "C33_GPa": 418}, "ions'_part_of_e33_C_per_m2": {"linear": 2.21, "between strains of ±0.5%": 2.21}}, "second_code": {"method": "VASP 6.6.1, in r²SCAN+rVV10 at 600 eV on a shifted 2×2×2 k-mesh, from its own forces, stresses and Berry phases at our DFT code's structure, with the ions free only along our DFT code's patterns of shifts", "ions'_part_of_the_permittivity_33": {"our DFT code": 5.97, "VASP": 5.83}, "e33_C_per_m2": {"our DFT code": 1.66, "VASP": 1.67}, "C33_GPa": {"our DFT code": 306, "VASP": 308}}}}, "changes": {"from": "AlN, stress-free", "the wurtzite phase's static permittivity along c": {"r²SCAN+rVV10": 1.71, "r²SCAN": 1.73, "PBEsol": 1.77, "LDA": 1.74, "HSE06": 1.65, "methods_agree_on_the_sign": "yes"}, "the wurtzite phase's e33, in C/m²": {"r²SCAN+rVV10": 0.15, "r²SCAN": 0.14, "PBEsol": 0.13, "LDA": 0.15, "HSE06": 0.15, "methods_agree_on_the_sign": "yes"}, "the wurtzite phase's d33 with its plane clamped, in pm/V": {"r²SCAN+rVV10": 1.49, "r²SCAN": 1.43, "PBEsol": 1.61, "LDA": 1.62, "HSE06": 1.52, "methods_agree_on_the_sign": "yes"}, "the wurtzite phase's thickness coupling kt², in %": {"r²SCAN+rVV10": 1.7, "r²SCAN": 1.6, "PBEsol": 1.7, "LDA": 1.9, "HSE06": 1.8, "methods_agree_on_the_sign": "yes"}, "the wurtzite phase's C33, in GPa": {"r²SCAN+rVV10": -78, "r²SCAN": -78, "PBEsol": -71, "LDA": -75, "HSE06": -78, "methods_agree_on_the_sign": "yes"}}, "r²SCAN+rVV10_structure_of_the_wurtzite_phase": {"cell_A": [[9.602, 0.0, 0.0], [0.0, 11.087, 0.0], [0.0, 0.0, 10.176]], "fractional_positions": {"Al": "0.9988 0.0085 0.9984; 0.1598 0.2488 0.0001; 0.9986 0.1606 0.2494; 0.1649 0.4088 0.2421; 0.9946 0.0016 0.5007; 0.1557 0.2471 0.4975; 0.9990 0.1673 0.7497; 0.1616 0.4139 0.7566; 0.9991 0.4986 0.9938; 0.0055 0.6750 0.2557; 0.1637 0.9267 0.2577; 0.9947 0.4974 0.5052; 0.1632 0.7584 0.5067; 0.9917 0.6630 0.7441; 0.1632 0.9258 0.7457; 0.3290 0.1685 0.2578; 0.5044 0.4017 0.2540; 0.5078 0.2444 0.4972; 0.3351 0.4922 0.9982; 0.5029 0.7576 0.9926; 0.4991 0.9277 0.2508; 0.5006 0.7580 0.5130; 0.5011 0.9213 0.7497; 0.8377 0.2416 0.9946; 0.6719 0.1561 0.2592; 0.6714 0.9963 0.5000; 0.8341 0.2490 0.5063; 0.6745 0.1603 0.7429; 0.8350 0.4144 0.7525; 0.6642 0.5043 0.9911; 0.8330 0.7494 0.9932; 0.8419 0.9189 0.2474; 0.6717 0.4993 0.5132; 0.8331 0.7510 0.5071; 0.6687 0.6702 0.7517; 0.8353 0.9175 0.7492", "Y": "0.1502 0.7553 0.9903; 0.5087 0.2457 0.0003; 0.3332 0.6654 0.2398; 0.3296 0.4944 0.4980; 0.8404 0.4120 0.2433; 0.6689 0.6738 0.2473", "Ga": "0.3292 0.0048 0.0017; 0.3335 0.0023 0.5002; 0.3284 0.1672 0.7455; 0.5026 0.4165 0.7503; 0.3343 0.6676 0.7574; 0.6744 0.9939 0.0005", "N": "0.0024 0.0026 0.1884; 0.1603 0.2445 0.1893; 0.9938 0.1637 0.4390; 0.1376 0.4049 0.4272; 0.9961 0.0037 0.6876; 0.1594 0.2533 0.6857; 0.0006 0.1695 0.9367; 0.1637 0.4137 0.9427; 0.0269 0.5188 0.1783; 0.1526 0.7696 0.2068; 0.9983 0.6657 0.4474; 0.1591 0.9224 0.4461; 0.0011 0.4976 0.6923; 0.1585 0.7549 0.7016; 0.9716 0.6505 0.9241; 0.1605 0.9412 0.9286; 0.3302 0.0064 0.1991; 0.5044 0.2358 0.2183; 0.3293 0.1743 0.4455; 0.5259 0.4066 0.4398; 0.3340 0.9973 0.6908; 0.5064 0.2454 0.6898; 0.3143 0.1677 0.9356; 0.5020 0.4311 0.9352; 0.3377 0.4666 0.1891; 0.4996 0.7789 0.1731; 0.3332 0.6890 0.4588; 0.5058 0.9189 0.4402; 0.3257 0.4972 0.7109; 0.5029 0.7550 0.7004; 0.3471 0.6591 0.9553; 0.4988 0.9214 0.9352; 0.6712 0.9965 0.1960; 0.8319 0.2247 0.1815; 0.6743 0.1606 0.4473; 0.8313 0.4161 0.4620; 0.6691 0.9958 0.6872; 0.8355 0.2499 0.6923; 0.6919 0.1524 0.9251; 0.8317 0.4107 0.9470; 0.6460 0.4896 0.1740; 0.8575 0.7608 0.1786; 0.6642 0.6672 0.4669; 0.8349 0.9129 0.4385; 0.6728 0.5034 0.6998; 0.8329 0.7533 0.6919; 0.6666 0.6722 0.9430; 0.8440 0.9127 0.9370"}}, "run_times": ["one phase's search with PET-MAD, and its r²SCAN+rVV10 relaxations in our DFT code, 2 runs (96 atoms): 83 to 182 s each on 8 vCPUs (AMD EPYC, Intel Xeon).", "r²SCAN+rVV10 relaxations and responses to fields and strains, for 1 phase, in our DFT code (96 atoms): 3,069 s on 16 vCPUs (Intel Xeon).", "the phases relaxed again in r²SCAN, in our DFT code, with steps from PET-MAD (96 atoms): 28 s on 8 vCPUs (AMD EPYC).", "r²SCAN relaxations and responses to fields and strains, for 1 phase, in our DFT code (96 atoms): 607 s on 16 vCPUs (Intel Xeon).", "the phases relaxed again in PBEsol, in our DFT code, with steps from PET-MAD (96 atoms): 153 s on 8 vCPUs (Intel Xeon).", "PBEsol relaxations and responses to fields and strains, for 1 phase, in our DFT code (96 atoms): 660 s on 16 vCPUs (AMD EPYC).", "the phases relaxed again in LDA, in our DFT code, with steps from PET-MAD (96 atoms): 173 s on 8 vCPUs (Intel Xeon).", "LDA relaxations and responses to fields and strains, for 1 phase, in our DFT code (96 atoms): 507 s on 16 vCPUs (Intel Xeon).", "HSE06 relaxations and responses to fields and strains, for 1 phase, in our DFT code (96 atoms): 11,626 s on 16 vCPUs (Intel Xeon)."]}